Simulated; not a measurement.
{"formula": "Ba3CaSb2O9", "space_group": "C2/c", "property": "infrared spectrum", "method": {"name": "r²SCAN, from the harmonic vibrations at Γ and the Born charges", "program": "dft", "known_error": "In our tests of r²SCAN on 200 measured infrared and Raman lines of 41 crystals, half of the frequencies were within 1.6% and nine in ten within 7%, soft ones worst, but no intensity was compared with a measurement."}, "notes": ["By symmetry, the optical modes are 20Ag + 22Bg, seen in Raman spectra alone; and 22Au + 23Bu, seen in infrared spectra alone.", "Only a few kinds of bond are examined in naming a mode's motion, so it may also stretch others.", "The lines are at their harmonic, transverse frequencies. Stability away from Γ wasn't calculated. Intensities are areas, averaged over directions and for a mole of the formula as it's written. A relative one has the largest as 100, and is null where symmetry forbids the line. Brackets give the direction of the field that is absorbed. Only the main shares of the kinetic energy are given.", "The values leave out spin–orbit coupling.", "The remaining notes are on the crystal's structure and ground state.", "The gap in r²SCAN is typically 20 to 30% too narrow, by our tests."], "caution": "Some of these results are doubtful; see the notes after them.", "values": {"infrared_active_lines": 45, "strongest_line_cm-1": 317, "its_intensity_km_per_mol": 1235, "total_intensity_km_per_mol": 9518, "highest_polar_longitudinal_frequency_cm-1": 759, "lines": [{"frequency_cm-1": 13, "symmetry": "Bg", "relative_intensity": null, "raman_active": true, "kinetic_energy": "O 90%", "motion": "turns Sb₂O₉ groups"}, {"frequency_cm-1": 31, "symmetry": "Bg", "relative_intensity": null, "raman_active": true, "kinetic_energy": "O 53%, Ba 36%", "motion": "turns Sb₂O₉ groups"}, {"frequency_cm-1": 41, "symmetry": "Bu (⊥ b)", "relative_intensity": 0, "raman_active": false, "kinetic_energy": "Ba 43%, O 29%, Sb 22%"}, {"frequency_cm-1": 48, "symmetry": "Au (∥ b)", "relative_intensity": 0, "raman_active": false, "kinetic_energy": "Ba 52%, O 22%, Sb 20%"}, {"frequency_cm-1": 54, "symmetry": "Ag", "relative_intensity": null, "raman_active": true, "kinetic_energy": "Ba 65%, Sb 20%, O 15%"}, {"frequency_cm-1": 56, "symmetry": "Bg", "relative_intensity": null, "raman_active": true, "kinetic_energy": "Ba 73%, Sb 15%"}, {"frequency_cm-1": 70, "symmetry": "Bu (⊥ b)", "relative_intensity": 3, "raman_active": false, "kinetic_energy": "Ba 92%"}, {"frequency_cm-1": 75, "symmetry": "Ag", "relative_intensity": null, "raman_active": true, "kinetic_energy": "Ba 88%"}, {"frequency_cm-1": 77, "symmetry": "Bg", "relative_intensity": null, "raman_active": true, "kinetic_energy": "Ba 82%"}, {"frequency_cm-1": 78, "symmetry": "Bu (⊥ b)", "relative_intensity": 6, "raman_active": false, "kinetic_energy": "O 84%", "motion": "turns Sb₂O₉ groups"}, {"frequency_cm-1": 82, "symmetry": "Bu (⊥ b)", "relative_intensity": 19, "raman_active": false, "kinetic_energy": "Ba 55%, O 25%, Sb 19%"}, {"frequency_cm-1": 84, "symmetry": "Bg", "relative_intensity": null, "raman_active": true, "kinetic_energy": "Ba 80%, O 18%"}, {"frequency_cm-1": 85, "symmetry": "Ag", "relative_intensity": null, "raman_active": true, "kinetic_energy": "Ba 79%"}, {"frequency_cm-1": 87, "symmetry": "Au (∥ b)", "relative_intensity": 9, "raman_active": false, "kinetic_energy": "Ba 89%"}, {"frequency_cm-1": 88, "symmetry": "Au (∥ b)", "relative_intensity": 4, "raman_active": false, "kinetic_energy": "Ba 90%"}, {"frequency_cm-1": 88, "symmetry": "Bu (⊥ b)", "relative_intensity": 3, "raman_active": false, "kinetic_energy": "Ba 66%, O 24%"}, {"frequency_cm-1": 89, "symmetry": "Bg", "relative_intensity": null, "raman_active": true, "kinetic_energy": "Ba 90%"}, {"frequency_cm-1": 91, "symmetry": "Ag", "relative_intensity": null, "raman_active": true, "kinetic_energy": "Ba 84%"}, {"frequency_cm-1": 106, "symmetry": "Au (∥ b)", "relative_intensity": 28, "raman_active": false, "kinetic_energy": "Ba 60%, O 20%, Sb 18%"}, {"frequency_cm-1": 106, "symmetry": "Ag", "relative_intensity": null, "raman_active": true, "kinetic_energy": "O 47%, Ba 45%"}, {"frequency_cm-1": 109, "symmetry": "Bu (⊥ b)", "relative_intensity": 18, "raman_active": false, "kinetic_energy": "Ba 60%, O 25%"}, {"frequency_cm-1": 111, "symmetry": "Bg", "relative_intensity": null, "raman_active": true, "kinetic_energy": "Ba 70%, O 18%"}, {"frequency_cm-1": 115, "symmetry": "Au (∥ b)", "relative_intensity": 3, "raman_active": false, "kinetic_energy": "Ba 45%, O 33%, Sb 19%"}, {"frequency_cm-1": 117, "symmetry": "Ag", "relative_intensity": null, "raman_active": true, "kinetic_energy": "O 65%, Sb 25%"}, {"frequency_cm-1": 118, "symmetry": "Bg", "relative_intensity": null, "raman_active": true, "kinetic_energy": "Sb 53%, O 25%, Ba 22%", "motion": "shifts Sb₂O₉ groups"}, {"frequency_cm-1": 125, "symmetry": "Bu (⊥ b)", "relative_intensity": 17, "raman_active": false, "kinetic_energy": "Ba 57%, Sb 22%, O 19%"}, {"frequency_cm-1": 136, "symmetry": "Ag", "relative_intensity": null, "raman_active": true, "kinetic_energy": "O 63%, Ba 21%, Sb 16%"}, {"frequency_cm-1": 143, "symmetry": "Bg", "relative_intensity": null, "raman_active": true, "kinetic_energy": "Sb 46%, Ba 29%, O 25%", "motion": "shifts Sb₂O₉ groups"}, {"frequency_cm-1": 148, "symmetry": "Au (∥ b)", "relative_intensity": 0, "raman_active": false, "kinetic_energy": "O 90%", "motion": "bends Sb₂O₉ groups"}, {"frequency_cm-1": 162, "symmetry": "Ag", "relative_intensity": null, "raman_active": true, "kinetic_energy": "O 83%", "motion": "bends Sb₂O₉ groups"}, {"frequency_cm-1": 176, "symmetry": "Au (∥ b)", "relative_intensity": 2, "raman_active": false, "kinetic_energy": "O 92%", "motion": "bends Sb₂O₉ groups"}, {"frequency_cm-1": 197, "symmetry": "Bu (⊥ b)", "relative_intensity": 4, "raman_active": false, "kinetic_energy": "O 71%, Sb 20%", "motion": "bends Sb₂O₉ groups"}, {"frequency_cm-1": 202, "symmetry": "Bg", "relative_intensity": null, "raman_active": true, "kinetic_energy": "O 70%, Sb 26%", "motion": "bends Sb₂O₉ groups"}, {"frequency_cm-1": 212, "symmetry": "Bg", "relative_intensity": null, "raman_active": true, "kinetic_energy": "O 55%, Sb 42%", "motion": "bends Sb₂O₉ groups"}, {"frequency_cm-1": 212, "symmetry": "Bu (⊥ b)", "relative_intensity": 4, "raman_active": false, "kinetic_energy": "O 66%, Sb 20%", "motion": "bends Sb₂O₉ groups"}, {"frequency_cm-1": 215, "symmetry": "Au (∥ b)", "relative_intensity": 0, "raman_active": false, "kinetic_energy": "Sb 35%, O 34%, Ca 29%", "motion": "bends Sb₂O₉ groups"}, {"frequency_cm-1": 216, "symmetry": "Ag", "relative_intensity": null, "raman_active": true, "kinetic_energy": "Sb 55%, O 44%", "motion": "bends Sb₂O₉ groups"}, {"frequency_cm-1": 217, "symmetry": "Bg", "relative_intensity": null, "raman_active": true, "kinetic_energy": "O 92%", "motion": "bends Sb₂O₉ groups"}, {"frequency_cm-1": 220, "symmetry": "Bu (⊥ b)", "relative_intensity": 0, "raman_active": false, "kinetic_energy": "O 99%", "motion": "bends Sb₂O₉ groups"}, {"frequency_cm-1": 222, "symmetry": "Au (∥ b)", "relative_intensity": 0, "raman_active": false, "kinetic_energy": "O 48%, Ca 27%, Sb 23%", "motion": "bends Sb₂O₉ groups"}, {"frequency_cm-1": 261, "symmetry": "Bu (⊥ b)", "relative_intensity": 44, "raman_active": false, "kinetic_energy": "Ca 77%, O 18%"}, {"frequency_cm-1": 266, "symmetry": "Au (∥ b)", "relative_intensity": 31, "raman_active": false, "kinetic_energy": "Ca 80%, O 15%"}, {"frequency_cm-1": 267, "symmetry": "Bu (⊥ b)", "relative_intensity": 21, "raman_active": false, "kinetic_energy": "O 61%, Ca 32%", "motion": "bends Sb₂O₉ groups"}, {"frequency_cm-1": 274, "symmetry": "Au (∥ b)", "relative_intensity": 3, "raman_active": false, "kinetic_energy": "Ca 63%, O 26%"}, {"frequency_cm-1": 279, "symmetry": "Bu (⊥ b)", "relative_intensity": 21, "raman_active": false, "kinetic_energy": "Ca 65%, O 28%"}, {"frequency_cm-1": 280, "symmetry": "Ag", "relative_intensity": null, "raman_active": true, "kinetic_energy": "Sb 64%, O 35%", "motion": "bends Sb₂O₉ groups"}, {"frequency_cm-1": 285, "symmetry": "Au (∥ b)", "relative_intensity": 13, "raman_active": false, "kinetic_energy": "O 70%, Ca 18%", "motion": "bends Sb₂O₉ groups"}, {"frequency_cm-1": 287, "symmetry": "Bu (⊥ b)", "relative_intensity": 1, "raman_active": false, "kinetic_energy": "Ca 56%, O 34%"}, {"frequency_cm-1": 301, "symmetry": "Bg", "relative_intensity": null, "raman_active": true, "kinetic_energy": "O 98%", "motion": "bends Sb₂O₉ groups"}, {"frequency_cm-1": 302, "symmetry": "Au (∥ b)", "relative_intensity": 0, "raman_active": false, "kinetic_energy": "O 90%", "motion": "bends Sb₂O₉ groups"}, {"frequency_cm-1": 308, "symmetry": "Bu (⊥ b)", "relative_intensity": 13, "raman_active": false, "kinetic_energy": "O 71%, Ca 18%", "motion": "bends Sb₂O₉ groups"}, {"frequency_cm-1": 309, "symmetry": "Ag", "relative_intensity": null, "raman_active": true, "kinetic_energy": "O 94%", "motion": "bends Sb₂O₉ groups"}, {"frequency_cm-1": 312, "symmetry": "Ag", "relative_intensity": null, "raman_active": true, "kinetic_energy": "O 92%", "motion": "bends Sb₂O₉ groups"}, {"frequency_cm-1": 317, "symmetry": "Bu (⊥ b)", "relative_intensity": 100, "raman_active": false, "kinetic_energy": "O 72%, Sb 22%", "motion": "bends Sb₂O₉ groups"}, {"frequency_cm-1": 319, "symmetry": "Bg", "relative_intensity": null, "raman_active": true, "kinetic_energy": "O 95%", "motion": "bends Sb₂O₉ groups"}, {"frequency_cm-1": 329, "symmetry": "Au (∥ b)", "relative_intensity": 0, "raman_active": false, "kinetic_energy": "Sb 51%, Ca 43%"}, {"frequency_cm-1": 374, "symmetry": "Bg", "relative_intensity": null, "raman_active": true, "kinetic_energy": "O 83%, Sb 16%", "motion": "bends Sb₂O₉ groups"}, {"frequency_cm-1": 378, "symmetry": "Ag", "relative_intensity": null, "raman_active": true, "kinetic_energy": "O 75%, Sb 24%", "motion": "bends Sb₂O₉ groups"}, {"frequency_cm-1": 381, "symmetry": "Au (∥ b)", "relative_intensity": 46, "raman_active": false, "kinetic_energy": "O 70%, Sb 26%", "motion": "bends Sb₂O₉ groups"}, {"frequency_cm-1": 386, "symmetry": "Bu (⊥ b)", "relative_intensity": 45, "raman_active": false, "kinetic_energy": "O 74%, Sb 22%", "motion": "bends Sb₂O₉ groups"}, {"frequency_cm-1": 394, "symmetry": "Bg", "relative_intensity": null, "raman_active": true, "kinetic_energy": "O 91%", "motion": "bends Sb₂O₉ groups"}, {"frequency_cm-1": 400, "symmetry": "Ag", "relative_intensity": null, "raman_active": true, "kinetic_energy": "O 86%", "motion": "bends Sb₂O₉ groups"}, {"frequency_cm-1": 407, "symmetry": "Bu (⊥ b)", "relative_intensity": 0, "raman_active": false, "kinetic_energy": "O 97%", "motion": "stretches Sb–O antisymmetrically"}, {"frequency_cm-1": 409, "symmetry": "Bg", "relative_intensity": null, "raman_active": true, "kinetic_energy": "O 98%", "motion": "stretches Sb–O antisymmetrically"}, {"frequency_cm-1": 410, "symmetry": "Au (∥ b)", "relative_intensity": 0, "raman_active": false, "kinetic_energy": "O 92%", "motion": "bends Sb₂O₉ groups"}, {"frequency_cm-1": 434, "symmetry": "Ag", "relative_intensity": null, "raman_active": true, "kinetic_energy": "O 94%", "motion": "stretches Sb–O antisymmetrically"}, {"frequency_cm-1": 438, "symmetry": "Au (∥ b)", "relative_intensity": 1, "raman_active": false, "kinetic_energy": "O 91%", "motion": "bends Sb₂O₉ groups"}, {"frequency_cm-1": 473, "symmetry": "Ag", "relative_intensity": null, "raman_active": true, "kinetic_energy": "O 95%", "motion": "stretches Sb–O"}, {"frequency_cm-1": 473, "symmetry": "Au (∥ b)", "relative_intensity": 16, "raman_active": false, "kinetic_energy": "O 95%", "motion": "stretches Sb–O"}, {"frequency_cm-1": 475, "symmetry": "Bu (⊥ b)", "relative_intensity": 27, "raman_active": false, "kinetic_energy": "O 95%", "motion": "stretches Sb–O"}, {"frequency_cm-1": 483, "symmetry": "Bg", "relative_intensity": null, "raman_active": true, "kinetic_energy": "O 94%", "motion": "stretches Sb–O"}, {"frequency_cm-1": 511, "symmetry": "Bu (⊥ b)", "relative_intensity": 55, "raman_active": false, "kinetic_energy": "O 89%", "motion": "stretches Sb–O"}, {"frequency_cm-1": 572, "symmetry": "Bg", "relative_intensity": null, "raman_active": true, "kinetic_energy": "O 87%", "motion": "stretches Sb–O"}, {"frequency_cm-1": 598, "symmetry": "Ag", "relative_intensity": null, "raman_active": true, "kinetic_energy": "O 98%", "motion": "stretches Sb–O symmetrically"}, {"frequency_cm-1": 599, "symmetry": "Au (∥ b)", "relative_intensity": 0, "raman_active": false, "kinetic_energy": "O 98%", "motion": "stretches Sb–O symmetrically"}, {"frequency_cm-1": 662, "symmetry": "Bg", "relative_intensity": null, "raman_active": true, "kinetic_energy": "O 92%", "motion": "stretches Sb–O antisymmetrically"}, {"frequency_cm-1": 664, "symmetry": "Ag", "relative_intensity": null, "raman_active": true, "kinetic_energy": "O 92%", "motion": "stretches Sb–O antisymmetrically"}, {"frequency_cm-1": 665, "symmetry": "Ag", "relative_intensity": null, "raman_active": true, "kinetic_energy": "O 92%", "motion": "stretches Sb–O antisymmetrically"}, {"frequency_cm-1": 666, "symmetry": "Bg", "relative_intensity": null, "raman_active": true, "kinetic_energy": "O 92%", "motion": "stretches Sb–O antisymmetrically"}, {"frequency_cm-1": 666, "symmetry": "Bu (⊥ b)", "relative_intensity": 84, "raman_active": false, "kinetic_energy": "O 92%", "motion": "stretches Sb–O antisymmetrically"}, {"frequency_cm-1": 668, "symmetry": "Au (∥ b)", "relative_intensity": 85, "raman_active": false, "kinetic_energy": "O 92%", "motion": "stretches Sb–O antisymmetrically"}, {"frequency_cm-1": 668, "symmetry": "Bu (⊥ b)", "relative_intensity": 0, "raman_active": false, "kinetic_energy": "O 92%", "motion": "stretches Sb–O antisymmetrically"}, {"frequency_cm-1": 669, "symmetry": "Au (∥ b)", "relative_intensity": 0, "raman_active": false, "kinetic_energy": "O 92%", "motion": "stretches Sb–O antisymmetrically"}, {"frequency_cm-1": 721, "symmetry": "Bu (⊥ b)", "relative_intensity": 39, "raman_active": false, "kinetic_energy": "O 97%", "motion": "stretches Sb–O symmetrically"}, {"frequency_cm-1": 758, "symmetry": "Au (∥ b)", "relative_intensity": 0, "raman_active": false, "kinetic_energy": "O 92%", "motion": "stretches Sb–O symmetrically"}, {"frequency_cm-1": 759, "symmetry": "Bg", "relative_intensity": null, "raman_active": true, "kinetic_energy": "O 95%", "motion": "stretches Sb–O symmetrically"}, {"frequency_cm-1": 765, "symmetry": "Ag", "relative_intensity": null, "raman_active": true, "kinetic_energy": "O 95%", "motion": "stretches Sb–O symmetrically"}]}, "structure": {"cell": {"a": 6.023, "b": 10.402, "c": 14.898, "beta": 92.04}, "sites": [["Ba", "4e", 0, 0.0066, 0.25], ["Ba", "8f", 0.0094, 0.3331, 0.5917], ["Ca", "4a", 0, 0, 0], ["Sb", "8f", 0.0201, 0.3339, 0.1544], ["O", "4e", 0, 0.4803, 0.25], ["O", "8f", 0.0448, 0.1729, 0.0914], ["O", "8f", 0.1939, 0.4111, 0.4285], ["O", "8f", 0.2165, 0.2624, 0.2632], ["O", "8f", 0.2217, 0.0888, 0.8964]], "relaxed_in": "r²SCAN", "starting_structure": "a measured one from the Crystallography Open Database"}, "ground_state": {"method": "r²SCAN", "program": "dft", "energy_above_hull_meV_per_atom": 0, "magnetic_order": "none"}, "notes_on_the_results": {"notes": ["The second strongest line, at 668 cm⁻¹, is 85% as strong as the strongest, so a small error could make them change places.", "The Born charges, as means over directions and each element's atoms, are 2.73 for Ba, 2.74 for Ca, 4.10 for Sb and −2.13 for O. A line's dipole needn't follow from the mean Born charges, since their principal values run from −2.76 to −1.66 for O.", "The lowest vibration at Γ, at 13 cm⁻¹, is too near zero to tell whether the crystal would distort."]}, "run_times": {"this_property": ["r²SCAN DFPT Γ-point phonons, permittivity and Born charges with their ground state (30 atoms, 24 k-points, further k-points of its own for the field's response): 1.9 min on 16 vCPUs (AMD EPYC)."]}}